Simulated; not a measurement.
{"material": "amorphous Sc₀.₈Ta₀.₂O₁.₇ on InAs", "family": "amorphous insulators on silicon, germanium and other cubic channels", "design": {"channel": "InAs", "host": "Sc", "guest": "Ta", "share": 0.2, "nitrogen": 0}, "what": "one periodic stack of amorphous Sc₀.₈Ta₀.₂O₁.₇ and InAs(001), with two interfaces", "formula": "In48Sc48Ta12As40O114", "method": "A stack is periodic, with two abrupt interfaces on InAs(001), and has no native oxide, interlayer, hydrogen or fixed charge. Both of the channel's faces end in In. The insulator has just enough extra anions to take the electrons of the faces' cut bonds. The insulator was melted and quenched between the faces by the learned potential PET-MAD, with every mass set to 25 u, under restraints that keep the channel whole, its back bonds free of anions, the anions apart and the film unpolarised. Then r²SCAN relaxed it for up to about eight steps at one k-point, with the channel's inner planes held, and lined up the two sides by the potentials at their atoms. The insulator's edges are medians over 5 cells of the glass alone, which PET-MAD quenched and r²SCAN relaxed. They are from PBE0 with 1/ε∞ of exact exchange, in one snapshot of PET-MAD's zero-point and 300 K vibrations. The channel's edges are HSE06's at r²SCAN's lattice, with the valence edge raised as spin–orbit coupling raises r²SCAN's. The code is our DFT code, but for the channel's lattice and spin–orbit shift and the glass's ε∞, which are VASP's.", "check_against_measurements": {"summary": "This method failed its check, against internal photoemission from one group on 12 channels and photoemission from seven groups on silicon. Between channels, a change in the insulator's conduction edge over the channel's valence edge was 0.68 eV off (root mean square), where 0.5 was allowed and predicting no change gives 0.70. A change of insulator was 0.69 eV off for electrons, against 0.64, and 0.87 for holes, against 0.92. Without silica, both were about twice as far off as predicting no change. Against internal photoemission, the conduction edges of insulators other than silica lay 0.5 eV too low on silicon, on average, and 0.5 eV too high on germanium. Barriers for holes were 0.7 eV too high on average, and Al₂O₃'s and HfO₂'s on silicon 0.9 to 2.3 eV too high. Nine of the alloy channels weren't compared, SiGe among them. The channel's gap, which the barrier for electrons subtracts, is unchecked, as are the density, the permittivity and the bonds.", "properties": {}}, "caveats": ["The potential feels no long-range field, and it sets where the ions near the interface end up, and so the interface's dipole. Melting eight pairs again in r²SCAN moved their mean barriers by up to 0.7 eV, and the standard errors leave that out.", "A stack has a gap if r²SCAN gives it over 0.3 eV at its one k-point. The others are averaged in, and the mean is unsound if they are the majority.", "By our own rule, a cell is partly crystallised if its cations' strongest Bragg peak is over half a perfect crystal's. Glassy ones have 0.15 to 0.4 of it, and some lie between.", "The hybrid's gaps of these glasses can miss those of real films by about 2 eV either way. Silica's is 9.9 eV against a measured 8.9 (Afanas'ev and Stesmans, 2000)."], "this_stack": {"electron_barrier_ev": 3.453, "hole_barrier_ev": 2.116, "r2scan_gap_at_one_k_point_ev": 1.305}, "mean_of_all_stacks": {"electron_barrier_ev": 3.266, "hole_barrier_ev": 2.305, "percent_with_a_gap": 100.0}, "partly_crystallised": false, "strongest_bragg_peak_of_the_cations": 0.339, "mean_atom_of_the_channel_faces": {"bonds_to_insulator_anions": 2.188, "bonds_to_insulator_cations": 0.25, "bonds_along_the_face": 0.0, "share_with_under_four_bonds": 0.0}, "largest_force_left_ev_angstrom": 0.064, "quench_ps": 13.8, "structure_from_learned_potential": {"lattice_angstrom": [[12.219, 0.0, 0.0], [0.0, 12.219, 0.0], [0.0, 0.0, 34.879]], "sites_fractional": [["In", 0.9995, 0.0318, 0.4425], ["In", 0.2946, 0.2735, 0.4401], ["In", 0.0351, 0.5389, 0.4359], ["In", 0.2624, 0.7427, 0.439], ["In", 0.5288, 0.0216, 0.4291], ["In", 0.7507, 0.2415, 0.4343], ["In", 0.4973, 0.5137, 0.4482], ["In", 0.741, 0.7013, 0.4397], ["As", 0.1379, 0.3778, 0.3993], ["As", 0.3821, 0.1326, 0.3928], ["As", 0.1308, 0.8879, 0.4023], ["As", 0.3778, 0.619, 0.3937], ["As", 0.6259, 0.3873, 0.3995], ["As", 0.8826, 0.1303, 0.39], ["As", 0.6316, 0.8614, 0.3933], ["As", 0.8909, 0.6349, 0.3912], ["In", 0.0102, 0.2592, 0.3503], ["In", 0.2497, 0.0017, 0.3515], ["In", 0.0129, 0.7667, 0.3506], ["In", 0.251, 0.5002, 0.3499], ["In", 0.5114, 0.2625, 0.3505], ["In", 0.7491, 0.9976, 0.3505], ["In", 0.4994, 0.7495, 0.35], ["In", 0.7541, 0.5022, 0.3516], ["As", 0.125, 0.125, 0.3065], ["As", 0.375, 0.375, 0.3065], ["As", 0.125, 0.625, 0.3065], ["As", 0.375, 0.875, 0.3065], ["As", 0.625, 0.125, 0.3065], ["As", 0.875, 0.375, 0.3065], ["As", 0.625, 0.625, 0.3065], ["As", 0.875, 0.875, 0.3065], ["In", 0.0, 0.0, 0.2627], ["In", 0.25, 0.25, 0.2627], ["In", 0.0, 0.5, 0.2627], ["In", 0.25, 0.75, 0.2627], ["In", 0.5, 0.0, 0.2627], ["In", 0.75, 0.25, 0.2627], ["In", 0.5, 0.5, 0.2627], ["In", 0.75, 0.75, 0.2627], ["As", 0.125, 0.375, 0.2189], ["As", 0.375, 0.125, 0.2189], ["As", 0.125, 0.875, 0.2189], ["As", 0.375, 0.625, 0.2189], ["As", 0.625, 0.375, 0.2189], ["As", 0.875, 0.125, 0.2189], ["As", 0.625, 0.875, 0.2189], ["As", 0.875, 0.625, 0.2189], ["In", 0.0, 0.25, 0.1752], ["In", 0.25, 0.0, 0.1752], ["In", 0.0, 0.75, 0.1752], ["In", 0.25, 0.5, 0.1752], ["In", 0.5, 0.25, 0.1752], ["In", 0.75, 0.0, 0.1752], ["In", 0.5, 0.75, 0.1752], ["In", 0.75, 0.5, 0.1752], ["As", 0.125, 0.125, 0.1314], ["As", 0.375, 0.375, 0.1314], ["As", 0.125, 0.625, 0.1314], ["As", 0.375, 0.875, 0.1314], ["As", 0.625, 0.125, 0.1314], ["As", 0.875, 0.375, 0.1314], ["As", 0.625, 0.625, 0.1314], ["As", 0.875, 0.875, 0.1314], ["In", 0.991, 0.0123, 0.0868], ["In", 0.2424, 0.257, 0.0881], ["In", 0.9941, 0.5101, 0.0849], ["In", 0.2469, 0.7536, 0.0874], ["In", 0.4963, 0.0036, 0.0901], ["In", 0.7502, 0.2532, 0.0876], ["In", 0.5005, 0.5026, 0.0867], ["In", 0.7511, 0.7467, 0.0861], ["As", 0.1223, 0.3836, 0.0424], ["As", 0.3822, 0.1407, 0.0486], ["As", 0.1403, 0.9084, 0.0453], ["As", 0.3682, 0.6241, 0.0437], ["As", 0.6492, 0.396, 0.0421], ["As", 0.8665, 0.1338, 0.0378], ["As", 0.6152, 0.8731, 0.0469], ["As", 0.8756, 0.6403, 0.0349], ["In", 0.9836, 0.2811, 0.997], ["In", 0.294, 0.002, 1.0], ["In", 0.0263, 0.7806, 0.0035], ["In", 0.2314, 0.5211, 0.9963], ["In", 0.5306, 0.2511, 0.0088], ["In", 0.7055, 0.0204, 0.004], ["In", 0.4728, 0.7707, 0.0036], ["In", 0.7781, 0.494, 0.9849], ["O", 0.2222, 0.1225, 0.6843], ["O", 0.0393, 0.286, 0.5284], ["Sc", 0.5148, 0.4453, 0.9306], ["O", 0.5216, 0.9672, 0.488], ["Sc", 0.5422, 0.8562, 0.5788], ["O", 0.7483, 0.9383, 0.954], ["O", 0.9958, 0.2542, 0.8696], ["Sc", 0.5448, 0.4694, 0.6916], ["Sc", 0.6001, 0.5613, 0.5459], ["Sc", 0.3768, 0.432, 0.7543], ["O", 0.0756, 0.1355, 0.4801], ["O", 0.1029, 0.2738, 0.6314], ["O", 0.8853, 0.836, 0.6613], ["Ta", 0.2298, 0.3415, 0.6105], ["O", 0.2762, 0.4542, 0.6481], ["O", 0.3982, 0.3872, 0.467], ["Sc", 0.1302, 0.3972, 0.7455], ["Ta", 0.403, 0.5371, 0.6229], ["O", 0.417, 0.4227, 0.8097], ["Sc", 0.4515, 0.1141, 0.5341], ["O", 0.3753, 0.7567, 0.4851], ["Sc", 0.0919, 0.114, 0.6523], ["O", 0.2769, 0.5555, 0.8583], ["O", 0.6958, 0.4209, 0.679], ["O", 0.4061, 0.151, 0.8101], ["O", 0.6705, 0.2673, 0.6073], ["Sc", 0.0032, 0.4205, 0.6426], ["Sc", 0.1288, 0.6059, 0.8338], ["O", 0.4828, 0.6062, 0.6631], ["Sc", 0.3636, 0.2882, 0.8426], ["Ta", 0.7713, 0.0149, 0.7849], ["O", 0.5477, 0.5414, 0.8834], ["O", 0.8542, 0.9904, 0.7403], ["Ta", 0.0418, 0.9367, 0.5765], ["Sc", 0.8188, 0.1518, 0.6143], ["O", 0.4485, 0.5214, 0.5176], ["O", 0.569, 0.7377, 0.5345], ["Sc", 0.1361, 0.6401, 0.5973], ["O", 0.1443, 0.7137, 0.7025], ["O", 0.8323, 0.296, 0.4871], ["Ta", 0.9332, 0.1759, 0.518], ["O", 0.3642, 0.8707, 0.9723], ["O", 0.9742, 0.1387, 0.6953], ["O", 0.6805, 0.9228, 0.5548], ["Sc", 0.6052, 0.6733, 0.9084], ["O", 0.483, 0.031, 0.5911], ["O", 0.1104, 0.4589, 0.5945], ["O", 0.1046, 0.7363, 0.8767], ["Sc", 0.1826, 0.5651, 0.6815], ["O", 0.2425, 0.2805, 0.5606], ["O", 0.641, 0.0802, 0.7706], ["O", 0.7203, 0.0267, 0.6361], ["O", 0.0813, 0.2481, 0.9503], ["Sc", 0.2448, 0.9685, 0.7033], ["O", 0.4746, 0.618, 0.5838], ["O", 0.5467, 0.848, 0.6363], ["O", 0.2141, 0.444, 0.5115], ["Sc", 0.4079, 0.7683, 0.6601], ["Sc", 0.3623, 0.2087, 0.6986], ["O", 0.124, 0.6541, 0.9876], ["Sc", 0.316, 0.9683, 0.5962], ["O", 0.0236, 0.0826, 0.55], ["Ta", 0.7066, 0.9592, 0.9041], ["Sc", 0.0507, 0.4463, 0.5379], ["O", 0.066, 0.8319, 0.9412], ["O", 0.5091, 0.7238, 0.9485], ["O", 0.5102, 0.5539, 0.7401], ["O", 0.1081, 0.0611, 0.765], ["O", 0.8824, 0.105, 0.8067], ["O", 0.8837, 0.4431, 0.5526], ["O", 0.2333, 0.876, 0.75], ["O", 0.2159, 0.2612, 0.8215], ["O", 0.3112, 0.115, 0.9563], ["O", 0.1397, 0.4915, 0.9395], ["Ta", 0.7463, 0.4027, 0.6305], ["O", 0.0965, 0.0516, 0.9029], ["Ta", 0.2741, 0.4729, 0.9056], ["Sc", 0.4699, 0.1387, 0.9342], ["Ta", 0.4796, 0.6983, 0.7607], ["O", 0.1562, 0.0185, 0.6056], ["O", 0.3922, 0.7446, 0.7164], ["Sc", 0.0426, 0.778, 0.6634], ["Sc", 0.5799, 0.819, 0.8301], ["O", 0.7647, 0.6107, 0.5278], ["O", 0.7643, 0.7337, 0.5929], ["Sc", 0.0969, 0.7173, 0.5181], ["O", 0.3339, 0.2491, 0.6341], ["Sc", 0.0775, 0.349, 0.8284], ["O", 0.2513, 0.5279, 0.7331], ["Sc", 0.3784, 0.6903, 0.5395], ["Sc", 0.7561, 0.787, 0.5375], ["O", 0.0867, 0.8067, 0.6075], ["O", 0.3598, 0.475, 0.954], ["O", 0.7716, 0.5291, 0.4566], ["Sc", 0.4932, 0.2569, 0.6191], ["Sc", 0.4452, 0.5706, 0.8391], ["Sc", 0.6576, 0.2714, 0.5473], ["O", 0.896, 0.8845, 0.5661], ["Ta", 0.3453, 0.3859, 0.5236], ["O", 0.9366, 0.0342, 0.6238], ["O", 0.4814, 0.2689, 0.5576], ["O", 0.67, 0.0981, 0.4481], ["O", 0.3012, 0.0538, 0.5456], ["O", 0.2708, 0.9017, 0.8911], ["Sc", 0.9802, 0.1469, 0.7538], ["O", 0.6633, 0.4159, 0.5188], ["O", 0.8681, 0.058, 0.4875], ["O", 0.0729, 0.4388, 0.6932], ["Sc", 0.919, 0.9846, 0.6856], ["Sc", 0.2279, 0.7126, 0.7517], ["O", 0.078, 0.9405, 0.6823], ["Sc", 0.2531, 0.1468, 0.7805], ["O", 0.0276, 0.2901, 0.7736], ["O", 0.5694, 0.1012, 0.9829], ["O", 0.5026, 0.1532, 0.6647], ["Sc", 0.136, 0.9129, 0.7942], ["O", 0.0371, 0.9363, 0.8466], ["Sc", 0.3646, 0.0254, 0.854], ["Sc", 0.3743, 0.78, 0.918], ["Sc", 0.8022, 0.8829, 0.6149], ["Sc", 0.537, 0.7994, 0.4822], ["Ta", 0.8133, 0.4601, 0.5013], ["Sc", 0.6951, 0.0124, 0.4986], ["O", 0.5014, 0.4138, 0.635], ["O", 0.5183, 0.2898, 0.9489], ["O", 0.369, 0.0743, 0.7373], ["O", 0.8646, 0.5076, 0.6321], ["O", 0.2757, 0.6532, 0.9236], ["O", 0.5758, 0.0368, 0.9047], ["Ta", 0.1155, 0.8911, 0.892], ["Sc", 0.1992, 0.1757, 0.9196], ["O", 0.3409, 0.4458, 0.5787], ["O", 0.3352, 0.9182, 0.6558], ["O", 0.73, 0.8971, 0.8133], ["O", 0.1179, 0.4823, 0.7952], ["Sc", 0.1184, 0.6615, 0.9299], ["O", 0.3809, 0.8322, 0.5724], ["O", 0.5646, 0.6639, 0.8077], ["O", 0.2482, 0.0052, 0.8175], ["O", 0.5291, 0.8472, 0.7694], ["O", 0.4926, 0.9566, 0.831], ["O", 0.8213, 0.1849, 0.5568], ["O", 0.3207, 0.2253, 0.4985], ["O", 0.9711, 0.4904, 0.4879], ["O", 0.006, 0.6315, 0.556], ["O", 0.5816, 0.6592, 0.4557], ["O", 0.2908, 0.6573, 0.6325], ["O", 0.656, 0.5371, 0.9472], ["Sc", 0.0303, 0.3749, 0.9136], ["O", 0.4542, 0.3503, 0.7124], ["O", 0.6803, 0.816, 0.8848], ["O", 0.2663, 0.2937, 0.7438], ["Sc", 0.1822, 0.1559, 0.5273], ["O", 0.9041, 0.3977, 0.9604], ["O", 0.222, 0.6639, 0.5467], ["Sc", 0.8466, 0.5904, 0.5815], ["O", 0.1295, 0.737, 0.7966], ["O", 0.723, 0.8325, 0.4821], ["O", 0.1014, 0.8766, 0.5321], ["O", 0.6162, 0.1368, 0.5231], ["Sc", 0.4867, 0.0235, 0.7773], ["O", 0.0498, 0.4843, 0.8685], ["O", 0.6874, 0.499, 0.592], ["O", 0.3622, 0.1619, 0.8872], ["O", 0.8221, 0.0392, 0.8835], ["O", 0.8694, 0.2999, 0.6348], ["Sc", 0.9644, 0.0942, 0.8626], ["O", 0.0552, 0.6125, 0.645], ["O", 0.4027, 0.3965, 0.8881], ["O", 0.2016, 0.3357, 0.895], ["O", 0.4735, 0.7432, 0.8729], ["O", 0.1229, 0.6677, 0.4639], ["Sc", 0.5573, 0.0146, 0.6445], ["O", 0.3579, 0.664, 0.7899]]}, "structure_after_r2scan": {"lattice_angstrom": [[12.219, 0.0, 0.0], [0.0, 12.219, 0.0], [0.0, 0.0, 34.879]], "sites_fractional": [["In", 0.9909, 0.0141, 0.4414], ["In", 0.2788, 0.2621, 0.4366], ["In", 0.0261, 0.524, 0.4373], ["In", 0.2531, 0.7264, 0.4395], ["In", 0.5201, 0.0064, 0.4294], ["In", 0.743, 0.2243, 0.4355], ["In", 0.4871, 0.4988, 0.4504], ["In", 0.7342, 0.6822, 0.4396], ["As", 0.1286, 0.3711, 0.3976], ["As", 0.3779, 0.1228, 0.3922], ["As", 0.1272, 0.8769, 0.4022], ["As", 0.3737, 0.6086, 0.3939], ["As", 0.6203, 0.3757, 0.4011], ["As", 0.8779, 0.121, 0.3899], ["As", 0.6291, 0.8517, 0.3931], ["As", 0.8861, 0.6241, 0.3917], ["In", 0.0026, 0.2521, 0.3502], ["In", 0.2447, 0.9954, 0.3514], ["In", 0.0067, 0.7591, 0.3512], ["In", 0.2456, 0.4954, 0.3499], ["In", 0.5067, 0.2566, 0.3511], ["In", 0.7425, 0.991, 0.3507], ["In", 0.4933, 0.7433, 0.3505], ["In", 0.7467, 0.4941, 0.3527], ["As", 0.125, 0.125, 0.3065], ["As", 0.375, 0.375, 0.3065], ["As", 0.125, 0.625, 0.3065], ["As", 0.375, 0.875, 0.3065], ["As", 0.625, 0.125, 0.3065], ["As", 0.875, 0.375, 0.3065], ["As", 0.625, 0.625, 0.3065], ["As", 0.875, 0.875, 0.3065], ["In", 0.0, 0.0, 0.2627], ["In", 0.25, 0.25, 0.2627], ["In", 0.0, 0.5, 0.2627], ["In", 0.25, 0.75, 0.2627], ["In", 0.5, 0.0, 0.2627], ["In", 0.75, 0.25, 0.2627], ["In", 0.5, 0.5, 0.2627], ["In", 0.75, 0.75, 0.2627], ["As", 0.125, 0.375, 0.2189], ["As", 0.375, 0.125, 0.2189], ["As", 0.125, 0.875, 0.2189], ["As", 0.375, 0.625, 0.2189], ["As", 0.625, 0.375, 0.2189], ["As", 0.875, 0.125, 0.2189], ["As", 0.625, 0.875, 0.2189], ["As", 0.875, 0.625, 0.2189], ["In", 0.0, 0.25, 0.1752], ["In", 0.25, 0.0, 0.1752], ["In", 0.0, 0.75, 0.1752], ["In", 0.25, 0.5, 0.1752], ["In", 0.5, 0.25, 0.1752], ["In", 0.75, 0.0, 0.1752], ["In", 0.5, 0.75, 0.1752], ["In", 0.75, 0.5, 0.1752], ["As", 0.125, 0.125, 0.1314], ["As", 0.375, 0.375, 0.1314], ["As", 0.125, 0.625, 0.1314], ["As", 0.375, 0.875, 0.1314], ["As", 0.625, 0.125, 0.1314], ["As", 0.875, 0.375, 0.1314], ["As", 0.625, 0.625, 0.1314], ["As", 0.875, 0.875, 0.1314], ["In", 0.9933, 0.0082, 0.0863], ["In", 0.2435, 0.2548, 0.0882], ["In", 0.9957, 0.5071, 0.0842], ["In", 0.2479, 0.7512, 0.0871], ["In", 0.4978, 0.0018, 0.0896], ["In", 0.7524, 0.2497, 0.0871], ["In", 0.5016, 0.4997, 0.0862], ["In", 0.7541, 0.7423, 0.086], ["As", 0.1263, 0.3808, 0.043], ["As", 0.376, 0.1315, 0.0481], ["As", 0.1355, 0.8967, 0.0436], ["As", 0.3656, 0.6181, 0.0436], ["As", 0.6447, 0.3865, 0.0417], ["As", 0.8668, 0.1263, 0.0376], ["As", 0.6135, 0.8642, 0.0477], ["As", 0.874, 0.6326, 0.0344], ["In", 0.9898, 0.2728, 0.9987], ["In", 0.2904, 0.987, 0.9998], ["In", 0.0263, 0.7669, 0.9997], ["In", 0.2334, 0.5166, 0.9942], ["In", 0.5268, 0.2372, 0.009], ["In", 0.7069, 0.0079, 0.0045], ["In", 0.4737, 0.7616, 0.0032], ["In", 0.7762, 0.4797, 0.9858], ["O", 0.2213, 0.0929, 0.6843], ["O", 0.0313, 0.2616, 0.5285], ["Sc", 0.5138, 0.4232, 0.9301], ["O", 0.5152, 0.9474, 0.4874], ["Sc", 0.542, 0.8084, 0.5812], ["O", 0.7455, 0.9188, 0.9555], ["O", 0.9902, 0.2374, 0.8708], ["Sc", 0.5401, 0.4407, 0.6908], ["Sc", 0.5922, 0.5344, 0.5465], ["Sc", 0.3756, 0.4016, 0.7544], ["O", 0.0667, 0.1098, 0.4812], ["O", 0.1001, 0.2463, 0.6317], ["O", 0.8823, 0.8056, 0.6629], ["Ta", 0.2255, 0.3139, 0.6099], ["O", 0.2708, 0.4249, 0.6476], ["O", 0.3807, 0.3732, 0.4653], ["Sc", 0.129, 0.3695, 0.7479], ["Ta", 0.397, 0.5094, 0.6222], ["O", 0.4183, 0.3926, 0.8097], ["Sc", 0.4668, 0.0678, 0.5392], ["O", 0.3666, 0.7362, 0.4853], ["Sc", 0.0893, 0.087, 0.6528], ["O", 0.2813, 0.5333, 0.8577], ["O", 0.6921, 0.3933, 0.6793], ["O", 0.4109, 0.1212, 0.8108], ["O", 0.6692, 0.2379, 0.6088], ["Sc", 0.0002, 0.3923, 0.644], ["Sc", 0.1337, 0.5861, 0.835], ["O", 0.4757, 0.5764, 0.6632], ["Sc", 0.3693, 0.2587, 0.843], ["Ta", 0.7722, 0.9826, 0.7859], ["O", 0.5489, 0.5172, 0.8831], ["O", 0.8556, 0.9585, 0.7416], ["Ta", 0.0319, 0.9101, 0.5793], ["Sc", 0.8136, 0.1225, 0.6154], ["O", 0.4382, 0.5012, 0.5161], ["O", 0.5577, 0.7043, 0.5327], ["Sc", 0.1289, 0.6102, 0.598], ["O", 0.1465, 0.6841, 0.7023], ["O", 0.8222, 0.2738, 0.4885], ["Ta", 0.9294, 0.1486, 0.5192], ["O", 0.3624, 0.8565, 0.9721], ["O", 0.976, 0.1073, 0.6972], ["O", 0.6627, 0.891, 0.5525], ["Sc", 0.6008, 0.6508, 0.9094], ["O", 0.4811, 0.9935, 0.5927], ["O", 0.1028, 0.4306, 0.5945], ["O", 0.1159, 0.7244, 0.8743], ["Sc", 0.1803, 0.5336, 0.6827], ["O", 0.2365, 0.2585, 0.5589], ["O", 0.6423, 0.0474, 0.7716], ["O", 0.714, 0.9947, 0.6359], ["O", 0.0795, 0.2312, 0.9507], ["Sc", 0.2438, 0.9388, 0.703], ["O", 0.4706, 0.5948, 0.5846], ["O", 0.546, 0.8127, 0.6393], ["O", 0.1971, 0.4347, 0.5113], ["Sc", 0.4037, 0.7372, 0.6611], ["Sc", 0.3609, 0.1773, 0.6987], ["O", 0.1081, 0.6322, 0.983], ["Sc", 0.3125, 0.9381, 0.5959], ["O", 0.016, 0.0557, 0.5517], ["Ta", 0.7022, 0.9367, 0.9058], ["Sc", 0.0364, 0.4216, 0.5391], ["O", 0.0554, 0.812, 0.9387], ["O", 0.5018, 0.7015, 0.9492], ["O", 0.5079, 0.5241, 0.7398], ["O", 0.1093, 0.0305, 0.7667], ["O", 0.8811, 0.077, 0.8074], ["O", 0.8716, 0.4174, 0.5528], ["O", 0.2313, 0.8486, 0.7501], ["O", 0.2207, 0.2198, 0.824], ["O", 0.3064, 0.1011, 0.9569], ["O", 0.1479, 0.4567, 0.9449], ["Ta", 0.7432, 0.3734, 0.6309], ["O", 0.0952, 0.0355, 0.9029], ["Ta", 0.2712, 0.4542, 0.9059], ["Sc", 0.4662, 0.1179, 0.9355], ["Ta", 0.4801, 0.668, 0.7614], ["O", 0.1521, 0.9876, 0.6059], ["O", 0.3901, 0.7153, 0.7174], ["Sc", 0.04, 0.7468, 0.6647], ["Sc", 0.5805, 0.7908, 0.8307], ["O", 0.7558, 0.5855, 0.5286], ["O", 0.7416, 0.7068, 0.5931], ["Sc", 0.0868, 0.693, 0.5197], ["O", 0.3291, 0.2199, 0.6321], ["Sc", 0.0869, 0.307, 0.8297], ["O", 0.2463, 0.4967, 0.7351], ["Sc", 0.3709, 0.6628, 0.5386], ["Sc", 0.7541, 0.7648, 0.538], ["O", 0.0774, 0.7772, 0.6085], ["O", 0.3638, 0.4591, 0.9532], ["O", 0.7603, 0.51, 0.4569], ["Sc", 0.4911, 0.2271, 0.6197], ["Sc", 0.4454, 0.5395, 0.8393], ["Sc", 0.6567, 0.2439, 0.548], ["O", 0.883, 0.8564, 0.5695], ["Ta", 0.3236, 0.3674, 0.521], ["O", 0.9358, 0.0076, 0.626], ["O", 0.4867, 0.2251, 0.5605], ["O", 0.6635, 0.0792, 0.4474], ["O", 0.3042, 0.0331, 0.5457], ["O", 0.2727, 0.8845, 0.8936], ["Sc", 0.9805, 0.1148, 0.7556], ["O", 0.6529, 0.3914, 0.5189], ["O", 0.8616, 0.0344, 0.4868], ["O", 0.0701, 0.4082, 0.6953], ["Sc", 0.9211, 0.9546, 0.6872], ["Sc", 0.23, 0.6865, 0.7513], ["O", 0.0783, 0.9089, 0.6827], ["Sc", 0.2558, 0.1136, 0.7807], ["O", 0.0346, 0.2555, 0.776], ["O", 0.5682, 0.0855, 0.9849], ["O", 0.496, 0.1204, 0.6651], ["Sc", 0.1374, 0.8837, 0.7954], ["O", 0.0369, 0.9188, 0.8471], ["Sc", 0.3685, 0.9988, 0.8553], ["Sc", 0.3681, 0.7538, 0.9179], ["Sc", 0.7904, 0.8482, 0.6187], ["Sc", 0.5286, 0.7786, 0.4829], ["Ta", 0.802, 0.4379, 0.501], ["Sc", 0.6941, 0.9862, 0.496], ["O", 0.4945, 0.3859, 0.6343], ["O", 0.5155, 0.2693, 0.9493], ["O", 0.3681, 0.0451, 0.7378], ["O", 0.8616, 0.479, 0.6315], ["O", 0.2648, 0.6263, 0.9237], ["O", 0.5711, 0.0134, 0.9067], ["Ta", 0.1164, 0.8736, 0.8925], ["Sc", 0.1969, 0.1597, 0.9187], ["O", 0.3349, 0.4213, 0.5771], ["O", 0.335, 0.8894, 0.6555], ["O", 0.7332, 0.8625, 0.8135], ["O", 0.1149, 0.448, 0.8016], ["Sc", 0.1017, 0.6295, 0.9241], ["O", 0.3796, 0.8024, 0.573], ["O", 0.5638, 0.6345, 0.8083], ["O", 0.2569, 0.9711, 0.8173], ["O", 0.5273, 0.818, 0.7701], ["O", 0.4969, 0.9294, 0.8325], ["O", 0.8189, 0.158, 0.5585], ["O", 0.2884, 0.2184, 0.4943], ["O", 0.9599, 0.4707, 0.4883], ["O", 0.9967, 0.6037, 0.5575], ["O", 0.5717, 0.6465, 0.4521], ["O", 0.2852, 0.6277, 0.6328], ["O", 0.6545, 0.518, 0.9477], ["Sc", 0.0299, 0.3595, 0.9163], ["O", 0.449, 0.3217, 0.7111], ["O", 0.6767, 0.7936, 0.8867], ["O", 0.2653, 0.2655, 0.746], ["Sc", 0.1799, 0.1297, 0.5267], ["O", 0.9047, 0.3849, 0.962], ["O", 0.2133, 0.6445, 0.5481], ["Sc", 0.8355, 0.5629, 0.582], ["O", 0.1293, 0.7086, 0.7958], ["O", 0.7195, 0.8087, 0.4825], ["O", 0.0871, 0.8515, 0.5339], ["O", 0.6237, 0.1078, 0.5236], ["Sc", 0.4869, 0.9928, 0.7785], ["O", 0.0594, 0.5078, 0.8828], ["O", 0.6814, 0.469, 0.5925], ["O", 0.3621, 0.1393, 0.8878], ["O", 0.8167, 0.0163, 0.8842], ["O", 0.8664, 0.2709, 0.6362], ["Sc", 0.9597, 0.0722, 0.8639], ["O", 0.0522, 0.5803, 0.6467], ["O", 0.3978, 0.3724, 0.8884], ["O", 0.1897, 0.3208, 0.8911], ["O", 0.4703, 0.7177, 0.874], ["O", 0.1142, 0.6522, 0.4645], ["Sc", 0.5505, 0.9801, 0.6455], ["O", 0.3573, 0.6349, 0.7899]]}, "definitions": "The barrier for holes is the channel's valence edge less the insulator's, and that for electrons is the insulator's conduction edge less the channel's. By our own rule, the glass's valence edge passes over one filled level for every 20 anions, which in oxides usually puts it 0.2 to 0.7 eV under the highest, and with nitrogen can put it further. Its conduction edge passes over up to as many empty levels that are spread over fewer than ten atoms.", "run_times": ["r²SCAN and HSE06 on the channel's crystal in our DFT code (8 atoms): 52 s on 16 vCPUs (AMD EPYC).", "melt, quench and vibrations of the glass with PET-MAD, 5 runs (108 atoms): 968 to 1,028 s each on 4 vCPUs (Intel Xeon).", "r²SCAN relaxation of the glass in our DFT code, 5 runs (108 atoms): 245 to 744 s each on 16 vCPUs (AMD EPYC).", "levels of the glass in our DFT code, once with HSE06 and twice with dielectric-dependent PBE0, 5 runs (108 atoms): 273 to 630 s each on 16 vCPUs (AMD EPYC, Intel Xeon).", "melt and quench of the insulator on the channel with PET-MAD, 10 runs (262 atoms): 671 to 1,793 s each on 16 vCPUs (AMD EPYC, Intel Xeon).", "r²SCAN relaxation of the stack in our DFT code, 10 runs (262 atoms): 370 to 686 s each on 16 vCPUs (AMD EPYC, Intel Xeon).", "melt, quench and vibrations of the glass with PET-MAD, with no result as it passed its time limit: 14,404 s on 4 vCPUs (Intel Xeon)."]}